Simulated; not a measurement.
{"series": "Pt in place of Au at the dislocations of Au", "what_changes": "the dislocation", "about": "These values are gathered from the members' own records, and the series may have further members that aren't given here. A pair of members is compared in the methods that have both. The methods disagree on it if two put it in opposite orders, each by more than any stated margin, and it's otherwise too close to tell if one is within that margin. Signs are counted likewise. A percentage is null where the mean size is within the margin. Agreement between methods doesn't show that they're right.", "quantities": [{"quantity": "the binding energy at the best place found, in eV (positive for attraction)", "methods_and_checks": ["Plane-wave PAW DFT, on periodic arrays of dislocations 1 to 4 nm apart. PBEsol relaxed the structures, or RPBE those of Fe, Co and Ni, and the other methods are single points. This kind of calculation narrowly missed its check against measurements. r²SCAN gave 9 of 13 bindings within a factor of 1.5 (median error 18%), while H in Al, N in Fe, O in Ta and Ag in Al were 36 to 70% too weak. Differences between like cases had 13 of 16 signs right, but a median error of 53%, where 50% was allowed. That covers only the hosts Al, Fe, Ni, Cu, Ag, Ta and W."], "members": [{"member": "1/2⟨110⟩ 60° dislocation", "PBEsol": 0.03, "r²SCAN": 0.04, "RPBE": 0.05}, {"member": "1/2⟨110⟩ edge dislocation", "note": "Its record lists doubts.", "PBEsol": 0.02, "r²SCAN": 0.02, "RPBE": 0.01}], "agreement": {"margin": 0.03, "all methods": {"on_each_member's_sign": {"agree": 0, "disagree": 0, "too_close_to_tell": 2}, "on_each_pair's_order": {"agree": 0, "disagree": 0, "too_close_to_tell": 1}}, "r²SCAN against PBEsol": {"on_each_member's_sign": {"agree": 0, "disagree": 0, "too_close_to_tell": 2}, "on_each_pair's_order": {"agree": 0, "disagree": 0, "too_close_to_tell": 1}, "mean_difference": 0.005, "mean_absolute_difference_as_percent_of_the_mean_size": null, "mean_absolute_difference_in_changes_between_members_as_percent_of_their_mean_size": null}, "RPBE against PBEsol": {"on_each_member's_sign": {"agree": 0, "disagree": 0, "too_close_to_tell": 2}, "on_each_pair's_order": {"agree": 0, "disagree": 0, "too_close_to_tell": 1}, "mean_difference": 0.005, "mean_absolute_difference_as_percent_of_the_mean_size": null, "mean_absolute_difference_in_changes_between_members_as_percent_of_their_mean_size": null}}}]}